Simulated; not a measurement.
{"material": "amorphous Hf₆₃Al₁₉Zr₁₈ oxide", "family": "amorphous high-κ oxides", "design": {"base": "Hf", "second": "Zr", "second_percent": 18, "third": "Al", "third_percent": 19, "fourth": null, "fourth_percent": 0, "nitrogen": 0}, "nominal_atomic_percent": {"Al": 6.54, "Hf": 21.69, "O": 65.58, "Zr": 6.2}, "method": "One cell of this glass, which learned potentials quenched from the melt and DFT then relaxed. One cell's values scatter about the glass's. Springs kept the hot anions from pairing. So fast a quench leaves more disorder than a real glass has, and the composition may really crystallise or unmix. VASP then calculated the cells in r²SCAN+rVV10 at one k-point, without spin. A cell counts as relaxed if no force is over 0.15 eV/Å. A learned potential proposes how the ions follow a strain or a field, and directions in which it slides are pinned. That can leave one cell's modulus a fifth too high. The moduli are Voigt's averages, an upper bound. Neighbours are counted within 1.32 times the cation's usual distance to its three nearest anions, and their means are over the cations. The mean bond length averages each kind of bond's median. The formation energy is from the elements' crystals and molecules, whose runs had their own cutoff and k-meshes, with no correction. The electrons' responses are plain r²SCAN's. The spectrum is of independent electrons on a finer mesh, with the empty bands raised by HSE06's shift. Tauc's line is fitted where α is 30,000 to 200,000 per cm, and no gap is given where it ends well below the cells' lowest transitions. The index is at 633 nm, from ε∞ in a finite field, with that spectrum's dispersion.", "check_against_measurements": {"summary": "Against measurements on dense films and bulk glasses of oxides and oxynitrides, this method's mean error, and its root-mean-square error in a change, were: density 1% low and 5% (45 cases); Young's modulus 18% low and 21% (29 cases); index 1% high and 3% (34 cases); dielectric constant κ 3% low and 37% (76 cases); Tauc gap 13% low and 23% (31 cases, and 1 with no value). Over amorphous materials of all sorts, they were 1% high and 2% for 50 bond lengths, and 1% high and 13% for 53 coordination numbers. No formation energy or thermal conductivity was compared.", "properties": {"density": {"bar": "met", "least_change_taken_as_resolved": "12%"}, "Young's modulus": {"bar": "missed, with an error in a change of 21% (23% among films), against a bar of 11% and 64% for predicting no change", "least_change_taken_as_resolved": "26%"}, "refractive index": {"bar": "missed, with an error in a change of 4.1% among films, against a bar of 3.5% and 19% for predicting no change", "least_change_taken_as_resolved": "7%"}, "dielectric constant κ": {"bar": "missed, with an error in a change of 37% (45% among films), against a bar of 15% and 90% for predicting no change", "least_change_taken_as_resolved": "57%"}, "Tauc gap": {"bar": "missed, with an error in a change of 23%, against a bar of 9% and 39% for predicting no change", "least_change_taken_as_resolved": "26%"}, "mean bond length": {"bar": "missed, with an error in a change of 2.7% among films, against a bar of 2% and 22% for predicting no change", "least_change_taken_as_resolved": "4%"}, "mean coordination number": {"bar": "missed, with an error in a change of 13% (15% among films), against a bar of 10% and 69% for predicting no change", "least_change_taken_as_resolved": "17%"}}}, "atoms_in_the_cell": {"Al": 8, "Hf": 21, "O": 66, "Zr": 6}, "density_g_per_cm3": 7.788, "youngs_modulus_gpa": 150.766, "mean_coordination": 5.943, "mean_bond_length_angstrom": 2.056, "formation_energy_ev_per_atom": -3.614, "static_dielectric_constant": 19.244, "refractive_index": 2.053, "tauc_gap_ev": 5.382, "bulk_modulus_gpa": 130.917, "shear_modulus_gpa": 57.63, "electronic_dielectric_constant": 4.098, "hse06_gap_between_levels_at_gamma_ev": 5.238, "failures": [], "structure_from_the_learned_potential": {"cubic_cell_side_angstrom": 10.603, "positions_angstrom": {"Al": [[8.715, 6.48, 0.988], [4.911, 2.053, 8.257], [0.728, 10.164, 10.603], [0.191, 2.269, 2.53], [5.158, 2.494, 5.53], [7.09, 1.685, 9.552], [5.677, 10.221, 0.285], [9.471, 2.872, 10.462]], "Hf": [[4.899, 7.59, 7.659], [7.113, 10.353, 6.701], [1.817, 1.866, 5.138], [8.65, 2.791, 4.866], [0.115, 5.634, 4.158], [5.942, 5.844, 1.902], [7.07, 5.486, 5.579], [9.718, 4.88, 7.842], [8.352, 8.595, 9.157], [6.902, 4.966, 9.587], [1.109, 7.243, 9.061], [1.822, 2.376, 8.737], [3.355, 8.099, 1.647], [6.248, 2.163, 2.573], [3.73, 5.484, 10.083], [4.473, 10.094, 4.478], [0.796, 5.29, 0.988], [8.494, 10.559, 1.43], [3.864, 6.897, 4.493], [7.262, 8.215, 3.744], [9.695, 1.133, 7.457]], "O": [[0.7, 0.138, 4.624], [5.313, 4.584, 0.303], [8.215, 2.001, 3.044], [1.479, 4.866, 2.909], [1.537, 9.346, 1.356], [10.466, 3.389, 1.176], [4.042, 8.568, 5.89], [6.34, 3.084, 8.863], [10.419, 0.649, 1.894], [4.912, 6.024, 6.163], [5.542, 0.903, 9.709], [3.493, 3.08, 4.694], [7.627, 5.008, 0.998], [2.918, 6.419, 8.22], [8.774, 4.111, 9.491], [3.332, 1.189, 8.347], [4.923, 8.478, 3.215], [4.606, 3.331, 6.966], [6.702, 3.439, 5.283], [0.692, 5.01, 9.181], [6.135, 6.417, 3.987], [7.966, 0.691, 8.447], [7.455, 7.335, 1.958], [2.251, 6.807, 0.267], [9.493, 3.082, 6.827], [6.492, 9.674, 4.934], [8.755, 4.831, 4.589], [3.201, 3.84, 8.898], [3.887, 5.919, 2.703], [3.181, 0.472, 5.75], [2.333, 7.92, 3.427], [9.156, 9.537, 7.253], [9.888, 5.921, 2.321], [5.401, 1.348, 4.154], [5.669, 1.111, 6.813], [1.047, 0.849, 7.242], [8.896, 9.336, 2.979], [9.803, 7.19, 8.246], [2.397, 5.753, 5.246], [10.363, 2.061, 9.176], [1.955, 2.161, 2.797], [9.611, 9.794, 10.431], [0.02, 2.85, 4.232], [3.965, 9.032, 8.539], [10.332, 6.895, 0.151], [8.118, 1.841, 0.356], [7.217, 9.476, 10.589], [10.596, 7.688, 4.325], [8.077, 7.399, 5.391], [7.824, 6.875, 9.947], [4.358, 2.148, 1.611], [1.719, 3.227, 6.757], [6.687, 8.641, 7.831], [1.322, 8.327, 6.947], [10.498, 5.85, 6.227], [3.002, 10.386, 3.178], [8.471, 0.969, 5.788], [1.695, 1.09, 10.492], [4.807, 7.066, 0.663], [1.353, 9.247, 9.24], [5.535, 4.006, 2.878], [6.43, 0.269, 1.805], [7.732, 5.387, 7.48], [2.609, 4.259, 0.766], [4.072, 9.793, 0.746], [5.345, 6.028, 8.799]], "Zr": [[3.385, 3.859, 2.653], [0.682, 9.364, 3.284], [2.94, 0.805, 1.465], [3.165, 4.723, 6.864], [10.083, 7.924, 6.295], [2.583, 9.901, 7.441]]}}, "structure_relaxed_by_dft": {"cubic_cell_side_angstrom": 10.588, "positions_angstrom": {"Al": [[8.7, 6.464, 0.987], [4.894, 2.055, 8.241], [0.725, 10.146, 0.007], [0.182, 2.261, 2.527], [5.155, 2.487, 5.508], [7.064, 1.673, 9.546], [5.662, 10.188, 0.287], [9.444, 2.872, 10.452]], "Hf": [[4.902, 7.591, 7.645], [7.107, 10.339, 6.692], [1.81, 1.878, 5.14], [8.636, 2.785, 4.862], [0.114, 5.617, 4.147], [5.937, 5.835, 1.893], [7.057, 5.485, 5.57], [9.713, 4.867, 7.821], [8.346, 8.574, 9.146], [6.894, 4.957, 9.563], [1.112, 7.234, 9.04], [1.812, 2.391, 8.738], [3.334, 8.072, 1.646], [6.249, 2.169, 2.538], [3.73, 5.48, 10.066], [4.46, 10.095, 4.471], [0.794, 5.278, 0.985], [8.475, 10.537, 1.436], [3.869, 6.893, 4.487], [7.227, 8.214, 3.734], [9.679, 1.122, 7.457]], "O": [[0.684, 0.152, 4.639], [5.31, 4.574, 0.303], [8.215, 1.985, 3.035], [1.484, 4.858, 2.902], [1.537, 9.317, 1.354], [10.453, 3.372, 1.171], [4.039, 8.556, 5.886], [6.331, 3.075, 8.847], [10.411, 0.63, 1.897], [4.921, 6.021, 6.155], [5.521, 0.895, 9.705], [3.493, 3.068, 4.679], [7.625, 4.985, 0.997], [2.916, 6.421, 8.212], [8.776, 4.119, 9.476], [3.32, 1.198, 8.34], [4.915, 8.476, 3.212], [4.606, 3.323, 6.945], [6.697, 3.437, 5.268], [0.711, 4.987, 9.158], [6.114, 6.41, 3.976], [7.945, 0.692, 8.436], [7.443, 7.317, 1.953], [2.24, 6.791, 0.264], [9.485, 3.071, 6.805], [6.468, 9.667, 4.932], [8.741, 4.829, 4.583], [3.217, 3.833, 8.884], [3.877, 5.933, 2.681], [3.177, 0.483, 5.747], [2.337, 7.922, 3.44], [9.147, 9.527, 7.255], [9.871, 5.907, 2.317], [5.398, 1.351, 4.129], [5.653, 1.103, 6.795], [1.051, 0.856, 7.245], [8.865, 9.321, 2.991], [9.788, 7.167, 8.225], [2.412, 5.733, 5.229], [10.338, 2.065, 9.166], [1.944, 2.162, 2.789], [9.599, 9.779, 10.415], [0.022, 2.864, 4.224], [3.971, 9.033, 8.54], [10.308, 6.871, 0.139], [8.092, 1.842, 0.364], [7.207, 9.457, 10.572], [10.582, 7.674, 4.316], [8.057, 7.396, 5.383], [7.808, 6.858, 9.933], [4.355, 2.145, 1.607], [1.72, 3.238, 6.752], [6.689, 8.619, 7.819], [1.324, 8.314, 6.945], [10.496, 5.841, 6.211], [2.965, 10.38, 3.188], [8.459, 0.963, 5.779], [1.687, 1.085, 10.477], [4.803, 7.059, 0.654], [1.355, 9.229, 9.237], [5.522, 4.005, 2.881], [6.421, 0.255, 1.809], [7.725, 5.373, 7.466], [2.604, 4.248, 0.758], [4.067, 9.773, 0.777], [5.334, 6.014, 8.775]], "Zr": [[3.377, 3.862, 2.647], [0.683, 9.366, 3.288], [2.931, 0.805, 1.465], [3.176, 4.721, 6.857], [10.071, 7.913, 6.279], [2.583, 9.896, 7.433]]}}, "run_times": ["melt and quench on the learned potential PET-MAD-S 1.6 (with VASP's single points, to correct its pressure), 6 runs (96 to 101 atoms): 7,478 to 9,270 s each on 4 vCPUs (AMD EPYC).", "r²SCAN+rVV10 relaxation in VASP, 6 runs (96 to 101 atoms): 342 to 1,353 s each on 16 vCPUs (AMD EPYC).", "r²SCAN response to a field in VASP, 4 runs (96 to 101 atoms): 1,187 to 2,734 s each on 16 vCPUs (AMD EPYC, Intel Xeon).", "r²SCAN+rVV10 force constants in VASP, 4 runs (96 to 101 atoms): 494 to 1,132 s each on 16 vCPUs (AMD EPYC).", "r²SCAN+rVV10 elastic constants in VASP, with no result: 1,095 s on 16 vCPUs (Intel Xeon).", "HSE06 levels in VASP, 4 runs (96 to 101 atoms): 276 to 328 s each on 16 vCPUs (AMD EPYC).", "r²SCAN optical spectrum in VASP, 4 runs (96 to 101 atoms): 586 to 698 s each on 16 vCPUs (AMD EPYC, Intel Xeon).", "r²SCAN+rVV10 elastic constants in VASP, 5 runs (96 to 101 atoms): 775 to 1,505 s each on 16 vCPUs (AMD EPYC, Intel Xeon)."]}